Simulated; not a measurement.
{"formula": "C6H4N2S2", "space_group": "P2_1/c", "property": "band gap", "method": {"name": "HSE06, without phonons or spin–orbit coupling, but for the values that name the coupling", "program": "dft", "known_error": ""}, "notes": ["HSE06's band edges were sought on its k-mesh, at points where the ground state's bands lie at or near their edges, and where its own levels pointed to a narrower gap. So a place that symmetry doesn't fix is usually taken from those bands, and is only rough.", "Coordinates of k are in the reciprocal axes of the conventional cell."], "structure": {"cell": {"a": 8.627, "b": 3.748, "c": 12.848, "beta": 126.96}, "sites": [["C", "4e", 0.0769, 0.0669, 0.4988], ["C", "4e", 0.0824, 0.105, 0.3945], ["C", "4e", 0.3751, 0.1936, 0.0463], ["H", "4e", 0.037, 0.5364, 0.2049], ["H", "4e", 0.481, 0.5856, 0.4079], ["N", "4e", 0.2504, 0.2388, 0.4221], ["S", "4e", 0.2942, 0.2137, 0.6375]], "relaxed_in": "r²SCAN+rVV10", "starting_structure": "a measured one from the Crystallography Open Database"}, "values": {"band_gap_eV": 3.39, "gap_type": "indirect, but nearly direct", "valence_top_at": "near k = (0.5, 0.31, −0.04)", "conduction_bottom_at": "zone-boundary point k = (0.5, 0.5, −0.5)", "least_direct_gap_eV": 3.4, "least_direct_gap_at": "zone-boundary point k = (0.5, 0.5, −0.5)", "band_gap_with_spin_orbit_eV": 3.39}, "ground_state": {"method": "r²SCAN+rVV10", "program": "dft", "energy_above_hull_meV_per_atom": 270, "band_gap_eV": 2.69, "magnetic_order": "none"}, "notes_on_the_results": {"notes": ["Spin–orbit coupling doesn't change the gap in r²SCAN on this structure, and so is taken not to change HSE06's.", "The remaining notes are on the crystal's structure and ground state.", "Its volume ends 6% smaller than in the measured structure from which it began. The calculation leaves out thermal and zero-point expansion."]}, "run_times": {"this_property": ["HSE06 single point with band energies (28 atoms, 30 k-points, bands at 7 k-points): 19 s on 16 vCPUs (AMD EPYC).", "r²SCAN single point (28 atoms, 30 k-points): 5 s on 4 vCPUs (AMD EPYC).", "r²SCAN single point (28 atoms, 120 k-points): 6 s on 16 vCPUs (AMD EPYC).", "r²SCAN single point with band energies, 3 runs (28 atoms, 30 k-points): from 5 s (bands at 15 k-points) to 16 s (bands at 70 k-points) on 16 vCPUs, summing to 27 s.", "r²SCAN+SOC single point with band energies (28 atoms, 30 k-points, with a search for the band edges over many further k-points): 13 s on 16 vCPUs (AMD EPYC).", "Together these used 18 vCPU-minutes.", "Of these, the runs added for a study of the band edges with spin–orbit coupling (methods run: r²SCAN, r²SCAN+SOC) used 13 vCPU-minutes.", "A calculation may also rest on runs that weren't added for it."]}}